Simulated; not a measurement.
{"formula": "La6CuAs2", "space_group": "P-62m", "property": "electric field gradients and quadrupole couplings", "method": {"name": "r²SCAN+rVV10", "program": "dft", "known_error": "These runs use the DFT code's usual PAW data, as the ground state did."}, "notes": ["The gradients are for atoms at rest. Vzz is the tensor's principal value of largest size. A coupling is the size of eQVzz/h, for the isotope's tabulated quadrupole moment Q (Stone, IAEA, INDC(NDS)-0833, 2021). A site's number counts its element's sites in the structure's order."], "caution": "Some of these results are doubtful; see the notes after them.", "structure": {"cell": {"a": 8.278, "c": 4.246}, "sites": [["La", "3f", 0.4409, 0, 0], ["La", "3g", 0.7538, 0, 0.5], ["Cu", "1a", 0, 0, 0], ["As", "2d", "1/3", "2/3", 0.5]], "relaxed_in": "r²SCAN+rVV10", "starting_structure": "a calculated one from the Alexandria database"}, "values": {"sites": {"La1": {"Vzz_1e21_V_per_m2": 18.0, "asymmetry": 0.44, "isotope": "139La", "quadrupole_coupling_size_MHz": 89.4, "highest_NQR_line_MHz": 18.8}, "La2": {"Vzz_1e21_V_per_m2": -7.87, "asymmetry": 0.14, "isotope": "139La", "quadrupole_coupling_size_MHz": 39.2, "highest_NQR_line_MHz": 8.39}, "Cu": {"Vzz_1e21_V_per_m2": 0.84, "asymmetry": 0.15, "Vzz_axis": "along c", "isotope": "63Cu", "quadrupole_coupling_size_MHz": 4.49, "highest_NQR_line_MHz": 2.25}, "As": {"Vzz_1e21_V_per_m2": -1.59, "asymmetry": 0.07, "isotope": "75As", "quadrupole_coupling_size_MHz": 11.9, "highest_NQR_line_MHz": 5.97}}}, "ground_state": {"method": "r²SCAN+rVV10", "program": "dft", "energy_above_hull_meV_per_atom": 54, "magnetic_order": "ferrimagnetic", "kind_of_order_is_decided_in_this_method": false}, "notes_on_the_results": {"notes": ["At La1, La2 and As, a coarser mesh of k-points may change the gradient by up to a quarter, or by 0.04 × 10²¹ V/m² where it is small.", "The gradients are those of the magnetic state, whose order, uneven filling of the orbitals or slight distortion can give a site a gradient or an asymmetry that the structure's symmetry forbids. Where it makes a site's atoms differ, the largest is given. Vzz runs from −7.87 to −6.80 at La2. An NQR line leaves out the hyperfine field of that order, which would split it.", "The remaining notes are on the crystal's structure and ground state.", "The magnetic order is undecided, since a rougher run with opposed spins, which are slight within the atomic spheres, ended near or below parallel spins and wasn't followed up. DFT often gives a metal weak moments that the real one lacks, so this one's may not be real."]}, "run_times": {"this_property": ["r²SCAN+rVV10 single point with electric field gradients (9 atoms, 1,900 k-points, spin-polarised): 12 min on 16 vCPUs (Intel Xeon).", "r²SCAN+rVV10 single point with electric field gradients on a coarser k-mesh as a check (9 atoms, 960 k-points, spin-polarised): 4.9 min on 16 vCPUs (Intel Xeon).", "Together these used 4.5 vCPU-hours."]}}